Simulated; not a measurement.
{"formula": "C12H8Eu2N4O14", "space_group": "C2/c", "property": "effective masses", "method": {"name": "r²SCAN+rVV10 without spin–orbit coupling or phonons, as the bare bands' conductivity masses, averaged over each edge's carriers at 300 K", "program": "The DFT code and BoltzTraP2 26.3.1"}, "notes": ["The layers lie in the bc plane.", "A carrier's mass is the harmonic mean over directions.", "The distance to the next band is the least at one k-point, among the states within 0.1 eV of the edge.", "A density-of-states mass is that of one band with both spins which would hold as many carriers.", "Spin–orbit coupling on its heavy atoms can change the masses markedly.", "The moments are held in their order, which a real crystal may have lost at 300 K. Another order, even of nearly the same energy, can halve or double a heavy mass.", "Values are capped at 50 mₑ. A heavier mass is only rough, and the interpolation's noise can make it far too light.", "Coordinates of k are in the reciprocal axes of the conventional cell.", "The remaining notes are on the crystal's structure and ground state.", "r²SCAN puts Eu's filled 4f levels too high, which narrows the gap of a compound of divalent Eu or closes it, and its volume can be 5% too small. It also binds trivalent Eu too weakly, by about 0.6 eV for each Eu atom beyond its usual error, in our test against measurement.", "Beside the open 4f shell of trivalent Ce, Eu or Yb, the gap in r²SCAN+rVV10 usually opens at the 4f levels, and was 4 to 8 times too narrow in our tests on five oxides.", "r²SCAN+rVV10 can choose the wrong magnetic order, or give one to a crystal that really has none."], "caution": "Some of these results are doubtful; see the notes after them.", "values": {"electron_mass_mₑ": 31, "electron_masses_by_direction_mₑ": {"along c": 13, "along b": "over 50", "normal to the bc plane": "over 50"}, "electron_mass_within_layers_mₑ": 22, "electron_density_of_states_mass_mₑ": 9.1, "effective_density_of_conduction_states_at_300_K_per_cm3": 6.9e+20, "conduction_bottom_at": "zone-boundary point k = (0.5, 0.5, 0)", "distance_to_the_next_conduction_band_of_its_spin_eV": 0.0, "distance_to_the_conduction_bottom_of_the_other_spin_eV": 3.1, "hole_mass_mₑ": 4.8, "hole_masses_by_direction_mₑ": {"at 2° from c": 2.1, "along b": 10, "at 2° from the normal to the bc plane": 18}, "hole_mass_within_layers_mₑ": 3.5, "hole_density_of_states_mass_mₑ": 3.4, "effective_density_of_valence_states_at_300_K_per_cm3": 1.6e+20, "valence_top_at": "zone-boundary point k = (1, 0, 0)", "distance_to_the_next_valence_band_of_its_spin_eV": 0.02, "distance_to_the_valence_top_of_the_other_spin_eV": 0.03}, "structure": {"cell": {"a": 21.088, "b": 6.735, "c": 12.999, "beta": 104.47}, "sites": [["Eu", "8f", 0.1491, 0.0638, 0.1198], ["C", "8f", 0.0037, 0.0675, 0.9536], ["C", "8f", 0.0877, 0.4691, 0.2602], ["C", "8f", 0.1302, 0.3886, 0.4273], ["C", "8f", 0.1372, 0.2336, 0.3608], ["C", "8f", 0.1546, 0.4273, 0.5424], ["C", "8f", 0.171, 0.0409, 0.3815], ["O", "8f", 0.0465, 0.101, 0.6187], ["O", "8f", 0.0604, 0.1327, 0.9599], ["O", "8f", 0.1581, 0.3943, 0.0708], ["O", "8f", 0.1711, 0.2845, 0.6063], ["O", "8f", 0.1751, 0.0554, 0.7993], ["O", "8f", 0.1942, 0.0219, 0.9736], ["O", "8f", 0.2366, 0.3972, 0.8092], ["N", "8f", 0.0985, 0.4653, 0.8607], ["N", "8f", 0.1107, 0.2869, 0.2571], ["H", "8f", 0.0643, 0.4403, 0.6929], ["H", "8f", 0.0849, 0.3305, 0.8859], ["H", "8f", 0.2181, 0.3978, 0.7322], ["H", "8f", 0.2167, 0.2753, 0.8292]], "relaxed_in": "r²SCAN+rVV10", "starting_structure": "a measured one from the Crystallography Open Database"}, "ground_state": {"method": "r²SCAN+rVV10", "program": "dft", "energy_above_hull_meV_per_atom": 109, "magnetic_order": "ferromagnetic", "kind_of_order_is_decided_in_this_method": false}, "notes_on_the_results": {"notes": ["Electrons, whose edge lies at the zone-boundary point k = (0.5, 0.5, 0): 12.8 mₑ along c, 70 along b and 190 normal to the bc plane, with a harmonic mean of 30.8. Within the layers the mass runs from 12.8 mₑ along c to 70 along b, with a harmonic mean of 21.7, or 20.4 with the heavier counted as 50. Their density-of-states mass, that of one band with both spins which would hold as many carriers as all their valleys do, is 9.10 mₑ. At the edge's own wavevector, the next band of its spin lies 0.05 eV higher. Among the states within 0.1 eV of the edge, that vertical distance falls to zero. The other spin's edge lies about 3.10 eV higher.", "The gap of these bands, 0.50 eV, is well under HSE06's, 2.61, so their edges may be other states than the real ones, or have other shapes.", "The interpolation failed our checks on a uniform k-mesh of 72 points, so these masses are from one of 200, with any finer points near the band edges.", "The remaining notes are on the crystal's structure and ground state.", "Its Eu has a moment of about 6 μB, which marks it as trivalent, or nearly so. The real trivalent ion has no moment in its ground state, since its orbital moment, which is left out here, cancels its spin. r²SCAN+rVV10 also puts its one empty majority-spin 4f level at or just above the Fermi level, which closes any real gap or makes it far too narrow.", "The magnetic order is undecided, since the lowest states are too close to rank with confidence."], "on_the_method": {"known_error": "We have no test on magnets or on bands as narrow as its electrons' and holes', whose masses depend strongly on the functional, and whose real carriers often hop as small polarons."}}, "run_times": {"this_property": ["r²SCAN+rVV10 single point with band energies, 20 runs (80 atoms, 60 k-points, spin-polarised): from 55 s (bands at 1 k-point) to 6.4 min (bands at 160 k-points) on 16 vCPUs, summing to 64 min.", "BoltzTraP2, band interpolation and Boltzmann transport (80 atoms, 28 bands, 273 irreducible k-points): 6 s on 4 vCPUs (AMD EPYC).", "BoltzTraP2, band interpolation and Boltzmann transport (80 atoms, 28 bands, 1,074 irreducible k-points): 53 s on 32 vCPUs (AMD EPYC).", "Together these used 18 vCPU-hours."]}}